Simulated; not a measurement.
{"title": "On bare wurtzite ZnO(10-10), one Zn atom takes 1 hfac", "sort": "removal by an acid", "process": "A model of a step in thermal atomic layer etching. Materials and reagents are varied systematically, so this pair needn't be a known or workable etch.", "surface": "bare wurtzite ZnO(10-10). The reacting atom is one of the top Zn atoms, chosen for its low coordination. It starts with 3 O as neighbours.", "notation": "Each energy is that of its equation's right side less the left, so it's negative where energy is released. What isn't in square brackets is a gas. hfac is hexafluoroacetylacetonate.", "series": [{"series": "On oxides, a metal atom takes 1 hfac", "what_changes": "the surface", "here": "bare wurtzite ZnO(10-10)"}, {"series": "On bare wurtzite ZnO(10-10), one Zn atom takes 1 of an anionic ligand", "what_changes": "the ligand", "here": "hfac"}, {"series": "On bare wurtzite ZnO(10-10), one Zn atom takes one hfac after another", "what_changes": "their number", "here": 1}], "method": {"slab": "The slab was cut from the bulk crystal, with 4 bilayers, of which the lowest 2 are held. Its back is bare and relaxed. For this record DFT relaxed all but the 64 held atoms of the slab's 128 (Zn₆₄O₆₄), in a periodic cell of 12.23 by 12.23 Å at 116° (1.34 nm²) that is 30 Å high.", "dft": "Plane-wave PAW DFT in our DFT code, with a cutoff of 570 eV (around which the plane waves fade out), the Γ point alone, Gaussian smearing of 0.02 eV and a dipole correction. Each gas is one molecule in a box, at the same cutoff. Structures were converged on r²SCAN+rVV10's own forces, to 0.03 eV/Å unless a doubt says otherwise, by our optimiser, in which a learned potential only chooses the next point. Each energy is then a single point with a search for lower electronic states, magnetic ones included. The values in HSE06-D3(BJ), rev-vdW-DF2, RPBE and ωB97M-V are such single points on r²SCAN+rVV10's structures, and not those methods' own minima or saddles. RPBE has no dispersion term, so can put a state that dispersion binds, as it does a large adsorbed molecule, far too high.", "search": "Each changed surface was searched with the potential PET-MAD-S 1.6, learned from r²SCAN without spin, with D3(BJ) added, in 432 relaxations from random starts, short hot dynamics, ligands placed anew, hops of anions and hops of protons. Only forms in which every ligand is whole and bonded to the reacting atom, and no other metal atom has moved by over 1.6 Å, were counted. Those counts include a deeper search, from new starts and with more moves of anions, for the surface with 1 hfac on its Zn atom and 1 H on its O atoms. Molecules' shapes and spins were searched with the learned potential OrbMol-v2. DFT relaxed the lowest one or few of each, and its own lowest is given. A lower form may exist."}, "known_errors": ["This sort missed our check against whether acetylacetone etches oxide powders continuously, a little or not at all, which tests only an order. Over 9 cases, the energy of an atom's whole removal from one flat face in r²SCAN+rVV10 put 7 of 20 like pairs (35%) in the measured order, where the mark was 75% and chance gives 50%. So these energies alone don't tell which oxides an acid etches. No other acid was tested. Split afterwards, 4 of 6 pairs of one valence were right, but only 3 of the other 14. The likely reason is that these energies lack the entropy of the gas that is used up, and so favour a metal that takes more ligands.", "A search with twice the effort and another seed led DFT to a form of one of the changed surfaces over 0.1 eV lower in 11 of 46 repeated cases (by up to 1.33 eV). Those repeats were made without any deeper search. On halides, slabs with 1.5 to 2.1 times the atoms changed 12 cases' energies by 0.076 eV on average (2.1% of their mean size), and by at most 0.22. VASP, on the same structures and where it found the same total moments, changed 26 cases' energies by 0.035 eV on average (1.3% of their mean size), and by at most 0.18. A finer k-mesh changed 24 cases' energies by 0.007 eV on average (0.2% of their mean size), and by at most 0.08.", "With two or more ligands on the atom, one search alone can miss a far lower form. ", "Molecules and crystals passed our check of the changes between like cases, against measured or tabulated enthalpies, which include the vibrations that these energies lack. r²SCAN+rVV10's mean errors, with their shares of the enthalpies' mean size, were 0.17 eV (5%) for 19 sublimations of halides, 0.10 eV (9%) for 13 gaseous dimers and adducts, 0.31 eV (33%) for 9 gas reactions that each exchange two to four F for Cl (half of it from InF₃ alone) and 0.33 eV (35%) for 4 reactions that form gaseous acetylacetonates. In the first two groups its values mostly lie above the enthalpies. On r²SCAN+rVV10's structures the four shares were 4, 8, 50 and 52% in HSE06-D3(BJ); 11, 10, 39 and 46% in rev-vdW-DF2; 43, 42, 41 and 53% in RPBE; 4, 5, 35 and 24% in ωB97M-V.", "Energies are electronic ones, extrapolated to no smearing, with no zero-point, thermal or entropy terms and no spin–orbit coupling. They hold for this slab and coverage, and the slab's size wasn't varied for this case.", "These are differences between minima. No barrier was calculated, nor any decomposition of the ligands, and each gas is the one written molecule, though some would condense or form larger ones."], "values": [{"quantity": "energy to take up the last ligand from its acid", "definition": "[the starting surface] + Hhfac → [the surface with 1 hfac on its Zn atom and 1 H on its O atoms]", "eV": {"r²SCAN+rVV10": -2.63, "HSE06-D3(BJ)": -2.46, "rev-vdW-DF2": -2.17, "RPBE": -1.02, "ωB97M-V": -2.72}, "agreement": "The 4 methods with dispersion agree on the sign, and span 0.55 eV, or 21% of r²SCAN+rVV10's value. RPBE, without dispersion, has the same sign as r²SCAN+rVV10."}], "states": {"about": "All of these are r²SCAN+rVV10's, unless a key names another method. An atom's number is its place in the cell, and a bonded neighbour is any atom within about 1.3 times the sum of the covalent radii. A slab's gap and edges are those of the whole thin slab at its k-points, surface states and underside included, so they aren't the material's own. The dipole is the whole cell's, and is positive where its positive end is on top. Numbers differ from state to state. Positions are those of the reacting atom, its ligands and their bonded neighbours, or of the atoms around a vacancy, with the vacuum along +z.", "each": [{"state": "the starting surface", "formula": "Zn₆₄O₆₄", "bonded_neighbours_Å": {"Zn115": "O123 1.84, O107 1.91, O110 1.91"}, "bonds_that_tie_it_to_the_surface_Å": {"Zn115": [1.84, 1.91, 1.91]}, "bader_charges_e": {"Zn115": 1.25}, "gap_eV": {"r²SCAN+rVV10": 1.26, "HSE06-D3(BJ)": 2.55}, "band_edges_from_the_vacuum_eV": {"r²SCAN+rVV10": {"highest_filled": -5.91, "lowest_empty": -4.65}, "HSE06-D3(BJ)": {"highest_filled": -6.72, "lowest_empty": -4.17}}, "dipole_e_Å": -0.02, "positions_Å": "O107 -3.77 9.94 14.35; O110 -5.47 7.20 14.35; Zn115 -3.92 8.13 14.97; O123 -2.39 7.18 15.32"}, {"state": "the surface with 1 hfac on its Zn atom and 1 H on its O atoms", "formula": "Zn₆₄C₅H₂O₆₆F₆", "other_starts_relaxed_by_dft_lie_higher_by_eV": [0.0, 0.02, 0.04], "bonded_neighbours_Å": {"Zn115": "O110 1.93, O141 1.98, O107 1.99, O123 2.06", "H143": "O123 0.97"}, "bonds_that_tie_it_to_the_surface_Å": {"Zn115": [1.93, 1.99, 2.06]}, "ligands'_bonds_to_metal_atoms_Å": ["hfac: O129–Zn118 2.04, O141–Zn115 1.98"], "rise_from_its_starting_place_Å": 0.41, "bader_charges_e": {"Zn115": 1.37, "O129": -1.22, "O141": -1.21, "sum over the ligands": -0.81}, "gap_eV": {"r²SCAN+rVV10": 1.29, "HSE06-D3(BJ)": 2.59}, "band_edges_from_the_vacuum_eV": {"r²SCAN+rVV10": {"highest_filled": -5.96, "lowest_empty": -4.67}, "HSE06-D3(BJ)": {"highest_filled": -6.8, "lowest_empty": -4.21}}, "dipole_e_Å": -0.04, "positions_Å": "O107 -3.77 9.89 14.34; O110 -5.45 7.19 14.28; Zn115 -4.28 8.27 15.38; Zn118 -5.67 5.48 15.29; O123 -2.50 7.23 15.34; O129 -5.48 6.71 16.91; C130 -6.35 7.21 17.68; C131 -7.45 6.26 18.17; F132 -8.63 6.86 18.33; F133 -7.61 5.22 17.34; F134 -7.09 5.76 19.37; C135 -6.33 8.51 18.18; C136 -5.35 9.44 17.82; C137 -5.50 10.84 18.46; F138 -5.67 10.75 19.79; F139 -4.43 11.60 18.23; F140 -6.58 11.47 17.97; O141 -4.37 9.30 17.06; H142 -7.12 8.82 18.85; H143 -2.27 7.06 16.26"}, {"state": "Hhfac", "formula": "C₅H₂O₂F₆", "bonded_neighbours_Å": {"H1": "O14 1.01"}, "bader_charges_e": {"H1": 0.65, "O14": -1.16}}]}, "run_times": ["r²SCAN+rVV10 relaxation in our DFT code, with the learned potential PET-MAD choosing the steps, 5 runs (128 to 143 atoms): 30 to 205 s each on 16 vCPUs (AMD EPYC).", "r²SCAN+rVV10 single point in our DFT code, with a search for lower electronic states, 5 runs (128 to 143 atoms): 71 to 99 s each on 16 vCPUs (AMD EPYC).", "search for low forms with the learned potential PET-MAD and D3(BJ), 3 runs (129 to 143 atoms): 1,742 to 2,345 s each on 16 vCPUs (AMD EPYC, Intel Xeon).", "search for low forms with the learned potential PET-MAD and D3(BJ), 2 runs (128 to 129 atoms): 1,570 to 2,413 s each on 32 vCPUs (AMD EPYC).", "rev-vdW-DF2 single point in our DFT code, with a search for lower electronic states, 2 runs (128 to 143 atoms): 40 to 56 s each on 16 vCPUs (AMD EPYC).", "RPBE single point in our DFT code, with a search for lower electronic states, 2 runs (128 to 143 atoms): 31 to 45 s each on 16 vCPUs (AMD EPYC).", "HSE06-D3(BJ) single point in our DFT code, with a search for lower electronic states, 2 runs (128 to 143 atoms): 13 to 17 s each on one H200.", "ωB97M-V single point in our DFT code, with a search for lower electronic states, 2 runs (128 to 143 atoms): 30 to 41 s each on one H100.", "search for a molecule's low forms with the learned potential OrbMol-v2 (15 atoms): 82 s on 8 vCPUs (AMD EPYC).", "r²SCAN+rVV10 relaxation of a molecule in our DFT code, with the learned potential OrbMol-v2 choosing the steps (15 atoms): 27 s on 16 vCPUs (AMD EPYC).", "r²SCAN+rVV10 single point of a molecule in our DFT code, with a search for lower electronic states (15 atoms): 29 s on 16 vCPUs (AMD EPYC).", "rev-vdW-DF2 single point of a molecule in our DFT code, with a search for lower electronic states (15 atoms): 20 s on 16 vCPUs (AMD EPYC).", "RPBE single point of a molecule in our DFT code, with a search for lower electronic states (15 atoms): 13 s on 16 vCPUs (AMD EPYC).", "HSE06-D3(BJ) single point of a molecule in our DFT code, with a search for lower electronic states (15 atoms): 19 s on one H200.", "ωB97M-V single point of a molecule in our DFT code, with a search for lower electronic states (15 atoms): 22 s on one H200."]}